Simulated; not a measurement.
{"title": "Diffusion of Be through Ru₂Al₃, by Ru vacancies", "series": ["Be in intermetallic compounds, on a host atom's site", "Guests in Ru₂Al₃, on the Ru site"], "method": "Plane-wave PAW DFT in our DFT code, in a neutral periodic cell of the ideal crystal, of fixed size, at 0 K, with no zero-point energy or spin–orbit coupling. The learned potential PET-MAD-S 1.6 proposed starting structures, and gives none of the values. r²SCAN relaxed them with quicker settings: a 2×2×2 k-mesh, a smearing of 0.2 eV, coarser grids, larger cores for a host's late metals, and plane waves that fade out around 390 eV. r²SCAN's energies are single points at those structures, on a 5×5×5 mesh (interpolated from a coarser one) with that cutoff at 450 eV and a search for lower electronic and magnetic states, and are extrapolated from a smearing of 0.1 eV to none. PBEsol, RPBE and optB86b-vdW gave single points on the coarse mesh, with spin only where r²SCAN has moments and with those structures stretched to each one's own lattice, and take r²SCAN's correction for the mesh.", "search": "The potential found 26 forms and tried 138 paths between them. r²SCAN then made 19 relaxations, screened the saddles that could matter by single points, and made 14 climbing-image elastic bands, from bent starts. No saddle's vibrations were calculated. The search allows one vacancy, within 5.5 Å of the guest, and at most one host atom on a wrong site, so it leaves out clusters of vacancies. This is diffusion through the perfect lattice, while in a real film grain boundaries are often much faster.", "definitions": "The migration barrier is the highest saddle of the lowest path found on which the guest can travel without end, over the defect's lowest form. The pair has to travel as a whole, so the vacancy must also get round the guest, or leave it and come back. A binding energy is positive where the two attract. The activation energies are the highest saddle over the lone guest on its site, with and without the cost of making the vacancy, and hold at low temperature while few guests are paired. But where a vacancy costs less than the binding energy, most guests on these sites are paired in equilibrium, so the one with equilibrium vacancies counts from the pair, and equals the migration barrier. Clusters aren't allowed for. A guest that prefers another sort of site has to pay that difference too. A removed host atom goes to a reservoir at either of two limits. Each is where the host meets that pure element (hexagonal close-packed Ru; face-centred cubic Al) or, if that comes first, where the other element's vacancies cost nothing. Each method has its own limits, which are named as in r²SCAN. These are outer bounds, which ignore antisites, the host's other compounds and any that the guest would form. A relaxation volume is by how much the defect would swell the crystal at a fixed shape (which the bulk modulus also assumes), and directions are on the conventional cell's three axes.", "known_errors": "Against measurements, the main method's activation energies with equilibrium vacancies, taken at a pure element's chemical potential or midway between the two and not at these records' narrower limits, were 51% off on average (2.25 eV, and at worst 101% too high, for Mo in MoSi₂) for 10 cases in TiC, ZrC, NbC, NiAl, MoSi₂, TiSi₂, CoSi₂ and TiN, and 9 were too high. That misses our mark for the values. The other functionals erred alike. The cell's size and the search's limits explain a part. The rest, which wasn't tested, is probably that real samples are off stoichiometry, and diffuse by clusters of defects or along boundaries. So diffusion in a real film may be many decades faster. The barrier wasn't checked apart from the other terms. In tests, a final mesh 1.6 times as dense moved 9 barriers by 0.01 eV on average (0.4% of their size, and 0.03 eV at most), and 21 vacancies' formation energies by 0.03 eV on average (1.4% of their size, and 0.13 eV at most). Cells of twice the size moved 14 barriers by 0.09 eV on average (3.0% of their size, and 0.39 eV at most), and 12 vacancies' formation energies by 0.07 eV on average (2.3% of their size, and 0.29 eV at most). VASP in our DFT code's place moved 7 barriers by 0.01 eV on average (0.3% of their size, and 0.02 eV at most), and 4 vacancies' formation energies by 0.01 eV on average (0.3% of their size, and 0.02 eV at most). The search can miss a lower path or form. Of 53 routes that a test searched again, twice as hard and with other potentials, 4 ended with a saddle or a resting form over 0.1 eV lower, and 2 with one that much higher, by up to 23% of the barrier. Binding energies are less sure in proportion. The denser mesh moved 7 of them by 0.03 eV on average (9% of their size, and 0.06 eV at most), and the larger cells moved 10 by 0.04 eV (10%, and 0.14 eV at most).", "host": {"name": "Ru₂Al₃", "structure": "Os₂Al₃ type", "space_group": "I4/mmm (139)", "r²SCAN lattice constants, Å": [3.077, 3.077, 14.287], "r²SCAN bulk modulus, GPa": 194, "supercell": "125 sites, at least 13.01 Å from their images", "formation energy, eV per atom": {"r²SCAN": -0.77, "PBEsol": -0.67, "RPBE": -0.67, "optB86b-vdW": -0.67}, "r²SCAN mean Bader charges, e": {"Ru": -2.96, "Al": 1.98}, "r²SCAN chemical potentials, in eV from the pure elements'": {"Ru-rich": {"Ru": 0.0, "Al": -1.28}, "Al-rich": {"Ru": -1.91, "Al": 0.0}}}, "values": {"migration barrier, eV": {"r²SCAN": 3.3, "PBEsol": 3.14, "RPBE": 2.89, "optB86b-vdW": 2.96}, "vacancy's formation energy, eV": {"against pure Ru": {"r²SCAN": 2.63, "PBEsol": 2.42, "RPBE": 2.33, "optB86b-vdW": 2.38}, "Ru-rich": {"r²SCAN": 2.63, "PBEsol": 2.42, "RPBE": 2.33, "optB86b-vdW": 2.38}, "Al-rich": {"r²SCAN": 0.71, "PBEsol": 0.74, "RPBE": 0.64, "optB86b-vdW": 0.71}}, "activation energy with equilibrium vacancies, eV": {"Ru-rich": {"r²SCAN": 5.5, "PBEsol": 5.15, "RPBE": 4.83, "optB86b-vdW": 4.93}, "Al-rich": {"r²SCAN": 3.59, "PBEsol": 3.48, "RPBE": 3.15, "optB86b-vdW": 3.26}}, "binding energy of the lowest pair, eV": {"r²SCAN": 0.42, "PBEsol": 0.4, "RPBE": 0.39, "optB86b-vdW": 0.41}, "activation energy at a fixed concentration of vacancies, eV": {"r²SCAN": 2.87, "PBEsol": 2.74, "RPBE": 2.5, "optB86b-vdW": 2.55}, "r²SCAN binding energy of a pair 5.3 Å apart, partly with the quicker settings, eV": -0.02, "the path's highest hop that moves the guest": {"in which": "the guest moves 3.34 Å and an atom of Al moves 2.2 Å", "its top over the lowest pair, eV": {"r²SCAN": 3.3, "PBEsol": 3.14, "RPBE": 2.89, "optB86b-vdW": 2.96}}, "directions": "That barrier is for travel within the (0 0 1) plane or any equivalent. A vacancy that goes further than 5.5 Å from the guest wasn't tried, and might open more directions at that barrier.", "migration barrier in all three dimensions (an upper bound), eV": {"r²SCAN": 5.63, "PBEsol": 5.5, "RPBE": 5.06, "optB86b-vdW": 5.24}, "agreement": "r²SCAN, PBEsol, RPBE and optB86b-vdW put the migration barrier from 2.89 to 3.30 eV, a spread of 12% of r²SCAN's value."}, "rates": {"about": "Each is log₁₀ of a rate in s⁻¹, as ν exp(−E/kT) with that functional's energy. ν is 7.9 THz, the frequency in a sine-shaped well of the limiting hop's r²SCAN height, length and mass. That leaves out the entropy and the number of equivalent hops, which can add two or more decades, and an error of 0.1 eV is 0.75 decades at 400 °C.", "one pair's passages over the highest saddle": {"100 °C": {"r²SCAN": -31.6, "PBEsol": -29.5, "RPBE": -26.1, "optB86b-vdW": -27.1}, "400 °C": {"r²SCAN": -11.8, "PBEsol": -10.6, "RPBE": -8.7, "optB86b-vdW": -9.3}, "800 °C": {"r²SCAN": -2.6, "PBEsol": -1.8, "RPBE": -0.7, "optB86b-vdW": -1.0}}}, "the lowest form, in r²SCAN": {"form": "The guest is on a site of Ru, 0.26 Å from its centre. Empty site: Ru (3.3 Å from the guest).", "guest's nearest atoms' distances, Å": {"Al": [2.53, 2.53, 2.56, 2.56, 2.67, 2.67, 2.78, 2.78, 3.18], "Ru": [2.69, 2.79, 2.99, 2.99]}, "guest's moment, μB": 0.0, "relaxation volume, Å³": -2.1, "atoms around the guest (x y z from it, Å)": "Al -1.35 1.55 1.47; Al -1.35 -1.55 1.47; Al -1.42 1.62 -1.38; Al -1.42 -1.62 -1.38; Al 1.79 -1.42 1.38; Al 1.79 1.42 1.38; Ru 0.20 0.00 -2.69; Al 1.76 1.62 -1.41; Al 1.76 -1.62 -1.41; Ru -2.79 0.00 0.18; Ru 0.22 -2.98 0.18; Ru 0.22 2.98 0.18; Al 0.25 0.00 3.17"}, "the highest saddle, in r²SCAN": {"on a hop in which": "the guest moves 3.34 Å and an atom of Al moves 2.2 Å", "guest's nearest atoms' distances, Å": {"Al": [2.1, 2.16, 2.25, 2.54, 2.57, 2.63], "Ru": [2.63]}, "guest's moment, μB": 0.0, "relaxation volume, Å³": 4.3, "atoms around the guest (x y z from it, Å)": "Al -1.00 1.84 0.24; Al -0.91 -1.94 0.26; Al 1.21 -0.51 -1.83; Al 2.14 1.33 0.27; Al 2.06 -1.46 0.47; Ru -2.20 -0.07 1.44; Al -2.31 -0.09 -1.25; Ru -0.73 1.40 -2.45; Ru -0.81 -1.64 -2.57; Al 0.77 3.03 -1.33; Ru 0.70 3.01 1.54"}, "path": {"about": "Energies here are r²SCAN's with the quicker settings, over form A, which is the lowest with the final ones. These hops can be repeated without end, and each round advances the guest by 1.54 Å along [1 0 0] on average.", "forms": {"A": {"energy, eV": 0.0, "form": "The guest is on a site of Ru, 0.26 Å from its centre. Empty site: Ru (3.3 Å from the guest)."}, "B": {"energy, eV": 0.18, "form": "The guest is on a site of Ru, 0.25 Å from its centre. Empty site: Ru (4.9 Å from the guest)."}, "C": {"energy, eV": 0.2, "form": "The guest is on a site of Al, 0.28 Å from its centre. Empty or shared site: Ru (3.1 Å from the guest). An atom of Al (2.5 Å from the guest) stands on a site of Ru."}, "D": {"energy, eV": 0.89, "form": "The guest is on a site of Ru, 0.33 Å from its centre. Empty or shared site: Al (3.2 Å from the guest). An atom of Al (4.9 Å from the guest) stands on a site of Ru."}, "E": {"energy, eV": 1.22, "form": "The guest is on a site of Ru, 0.12 Å from its centre. Empty or shared site: Al (2.5 Å from the guest). An atom of Al (5.0 Å from the guest) stands on a site of Ru."}, "F": {"energy, eV": 0.57, "form": "The guest is on a site of Al, 0.33 Å from its centre. Empty or shared site: Ru (2.3 Å from the guest). An atom of Al (3.5 Å from the guest) stands on a site of Ru."}}, "hops": [{"from": "B", "to": "C", "in which": "the guest moves 3.34 Å and an atom of Al moves 2.2 Å", "top, eV": 3.2}, {"from": "C", "to": "C", "in which": "the guest moves 3.24 Å, an atom of Al moves 2.29 Å and an atom of Al moves 2.29 Å", "top, eV": 2.32}, {"from": "C", "to": "B", "in which": "the guest moves 3.34 Å and an atom of Al moves 2.2 Å", "top, eV": 3.2}, {"from": "B", "to": "D", "in which": "an atom of Al moves 2.05 Å", "top, eV": 0.95}, {"from": "D", "to": "E", "in which": "an atom of Al moves 2.7 Å", "top, eV": 2.28}, {"from": "E", "to": "F", "in which": "the guest moves 2.33 Å", "top, eV": 1.29}, {"from": "F", "to": "F", "in which": "an atom of Ru moves 3.0 Å", "top, eV": 2.82}, {"from": "F", "to": "E", "in which": "the guest moves 2.33 Å", "top, eV": 1.29}, {"from": "E", "to": "D", "in which": "an atom of Al moves 2.7 Å", "top, eV": 2.28}, {"from": "D", "to": "B", "in which": "an atom of Al moves 2.05 Å", "top, eV": 0.95}]}, "run_times": ["r²SCAN relaxation of the perfect supercell, in our DFT code (125 atoms): 48 s on 16 vCPUs (AMD EPYC).", "r²SCAN single points at the full cutoff, on the fine mesh with a search for lower electronic states, and on the coarse mesh, in our DFT code, 8 runs (124 to 125 atoms): 29 to 35 s each on one H100.", "single points in PBEsol, RPBE, optB86b-vdW, in our DFT code, 4 runs (124 to 125 atoms): 10 to 24 s each on one H100.", "relaxations of a reference crystal or molecule in each functional, in our DFT code, 8 runs (1 to 5 atoms): 5 to 53 s each on 8 vCPUs (AMD EPYC, Intel Xeon).", "a search for forms and paths with the learned potential PET-MAD-S 1.6, which only proposes structures (124 atoms): 2,286 s on 8 vCPUs (AMD EPYC).", "a stretch of the search for the lowest path, which is many r²SCAN relaxations and elastic bands, in our DFT code (124 atoms): 286 s on one H100.", "a search for single sites' forms with the learned potential PET-MAD-S 1.6, which only proposes structures, 2 runs (124 to 125 atoms): 97 to 248 s each on 4 vCPUs (AMD EPYC, Intel Xeon).", "r²SCAN relaxations of one site, in our DFT code, 2 runs (124 to 125 atoms): 56 to 99 s each on 8 vCPUs (AMD EPYC, AMD EPYC 9755)."]}